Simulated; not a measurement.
{"formula": "CrNi8Ir2", "space_group": "C2/m", "property": "orbital make-up of the electronic states", "method": {"name": "r²SCAN, with Löwdin's projections of the states", "program": "our DFT code", "known_error": "In our tests on 61 crystals, our DFT code and VASP agreed within 0.05 eV on a centre and 1 point on a share nine times in ten, but another choice of orbitals often changes a share by 10 to 60% of itself, and typically moves a centre by 0.1 eV, or by 0.3 for an early metal's d and 0.7 for a metal's p."}, "notes": ["Our DFT code projects the states on free atoms' orbitals, made orthogonal by Löwdin's method, and our own script averages over energy, so counts and shares are approximate.", "A shell's centre is the mean energy of the middle 80% of its filled states, over all its element's atoms, and its marks are the means around their 10% and 90% points. Its count includes its share of the bonds, so a formally empty shell has one too.", "Energies are from the Fermi level, and states are counted down to −12 eV, or −17 for Cr 3d. A shell may have gaps between its marks, so its centre is a mean and needn't be a level. Weight in a distant band can pull a mark far out, and the centre too.", "Densities of states are of both spins, and are converged to about 5%, except beside narrow peaks and in dips. Those at the Fermi level are averaged over about 0.1 eV, so beside a steep edge they take in its tail.", "The rest of the states lies in shells that aren't named, such as most elements' outer s, or in no orbital, as between the atoms. Most metals' empty p shells aren't projected on, so their neighbours' counts and shares take in part of that weight.", "These states are calculated without spin–orbit coupling, which would split Ir 5d.", "The remaining notes are on the crystal's structure and ground state.", "r²SCAN puts the magnetic metals Cr, Fe and Co too low in energy beside many of their compounds, so one that has been made can seem unstable, most of all where that element is among its competing phases.", "r²SCAN can give a metal moments that are too large, or that the real one lacks, and can choose the wrong order."], "structure": {"cell": {"a": 12.832, "b": 3.594, "c": 5.686, "beta": 105.85}, "sites": [["Cr", "2a", 0, 0, 0], ["Ni", "4i", 0.0876, 0, 0.4526], ["Ni", "4i", 0.1805, 0, 0.9132], ["Ni", "4i", 0.3665, 0, 0.8193], ["Ni", "4i", 0.4547, 0, 0.2721], ["Ir", "4i", 0.2748, 0, 0.3595]], "relaxed_in": "r²SCAN", "starting_structure": "a calculated one from the Alexandria database"}, "values": {"filled_shells": {"Cr 3d": {"electrons_per_atom": 5.0, "centre_eV": -2.57, "lower_mark_eV": -4.6, "upper_mark_eV": -0.5}, "Ni 3d": {"electrons_per_atom": 8.8, "centre_eV": -2.16, "lower_mark_eV": -4.2, "upper_mark_eV": -0.6}, "Ir 5d": {"electrons_per_atom": 8.0, "centre_eV": -3.8, "lower_mark_eV": -6.0, "upper_mark_eV": -0.7}}, "states_at_the_fermi_level_per_eV_per_atom": 1.09, "mean_states_per_eV_per_atom_in_ranges_from_the_fermi_level": {"−1.5 to 0 eV": 1.71, "−0.3 to 0 eV": 1.31, "0 to 0.3 eV": 0.99, "0 to 1.5 eV": 0.74}, "shares_at_the_fermi_level_percent": {"Ni 3d": 73, "Ir 5d": 13, "Cr 3d": 7, "the rest": 6}, "states_at_the_fermi_level_per_eV_per_atom_of_its_element": {"Cr 3d": 0.87, "Ni 3d": 1.1, "Ir 5d": 0.81}}, "ground_state": {"method": "r²SCAN", "program": "our DFT code", "energy_above_hull_meV_per_atom": 94, "magnetic_order": "ferrimagnetic"}, "notes_on_the_results": {"notes": ["Within 1.5 eV of the Fermi level the density of states, per eV and atom and averaged over about 0.1 eV, is highest (2.24) at the lower end of that range. Within 1.5 eV of the Fermi level it is lowest (0.38) at +1.40 eV."]}, "run_times": {"this_property": ["Our DFT code, r²SCAN single point with density of states (11 atoms, 700 k-points, 4,332-point k-mesh for the density of states, spin-polarised): 3.4 min on 16 vCPUs (AMD EPYC)."]}}